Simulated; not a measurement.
{"formula": "SrPd(PO4)2", "space_group": "P-3", "property": "Bader charges", "method": {"name": "r²SCAN, with Bader's analysis of the density", "program": "our DFT code", "known_error": "In our tests on over 100 crystals, our DFT code's and VASP's mean charges of an element differed by 0.01 e in the median, and by about 0.3 e at most, in perchlorates, where our DFT code's match a calculation with all the electrons."}, "notes": ["Sites are numbered by element in the order of the structure's list, and are given only where an element's atoms differ by 0.05 e or more.", "A Bader charge is not an oxidation state: in a salt it's usually smaller, and in an alloy it also counts how the atoms share the space.", "Our own script averages the atoms' charges, and gives any maximum of the density on a bond between two like atoms of a non-metal or metalloid to those atoms.", "The remaining notes are on the crystal's structure and ground state.", "In our tests on compounds of Rh, Ir, Pd, Pt or Au with oxygen or a halogen, the gap in r²SCAN was typically 30 to 50% narrower than HSE06's, which may itself be too wide."], "caution": "The crystal's structure or ground state is in some doubt; see the notes after the results.", "values": {"mean_charges_e": {"Sr": 1.72, "Pd": 1.67, "P": 3.85, "O": -1.39}, "charges_of_unlike_sites_e": {"O1": -1.53, "O2": -1.34}, "mean_basin_volumes_Å3": {"Sr": 17.2, "Pd": 10.6, "P": 2.9, "O": 13.9}}, "structure": {"cell": {"a": 4.743, "c": 7.427}, "sites": [["Sr", "1a", 0, 0, 0], ["Pd", "1b", 0, 0, 0.5], ["P", "2d", "1/3", "2/3", 0.2698], ["O", "2d", "1/3", "2/3", 0.066], ["O", "6g", 0.037, 0.3401, 0.3311]], "relaxed_in": "r²SCAN", "starting_structure": "a calculated one from the Alexandria database"}, "ground_state": {"method": "r²SCAN", "program": "our DFT code", "energy_above_hull_meV_per_atom": 20, "magnetic_order": "none"}, "notes_on_the_results": {"notes": ["The remaining notes are on the crystal's structure and ground state.", "Another structure of this formula, one built by analogy with a form of SrSnP₂O₈, in space group C2/c, lies 16 meV per atom below the crystal."]}, "run_times": {"this_property": ["Our DFT code, r²SCAN single point with Bader charges (12 atoms, 288 k-points): 16 s on 4 vCPUs (AMD EPYC)."]}}